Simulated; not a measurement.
{"formula": "FeCoNiGa", "space_group": "F-43m", "property": "optical response and colour of a metal", "method": {"name": "r²SCAN", "program": "dft", "known_error": "In our tests on 21 metals, its reflectance near 633 nm missed the measured one by 4 percentage points in the median, but by 19 to 28 in copper, TiN and AuAl₂, and in an earlier test by 38 in VN."}, "notes": ["The spectrum is that of independent particles, without local fields or spin–orbit coupling. The free electrons' damping isn't calculated, but taken as 0.1 eV. The transitions between bands are smeared by 0.1 eV, and their lifetimes, which would smooth peaks and dips, are left out.", "A reflectance is a flat surface's at normal incidence, and the colour is that of its mirror reflection in daylight. They and ε are means over polarisations. The film is free-standing and has that mean ε, and the sunlight is AM1.5G. The sphere is far smaller than the wavelength, and a value for a range is a mean over photon energy. The dip is the lowest clear local minimum from 390 to 750 nm, and its place is only rough.", "These are the figures of the magnetic order that is given, and can change much with that order. The plasma energy and colour can be far off if the moments are false.", "The lowest plasmon is taken as the first energy at which ε₁ rises through zero with an ε₂ under 2, or under 5 if that zero is sharp. The strongest peak of energy loss can lie far higher. Over 8 eV ε₁ often grazes zero, so the plasmon can be many eV wide, and another zero could have counted. Its energy hasn't been tested against measurement.", "The remaining notes are on the crystal's structure and ground state.", "r²SCAN puts the magnetic metals Cr, Fe and Co too low in energy beside many of their compounds, so one that has been made can seem unstable, most of all where that element is among its competing phases.", "r²SCAN can give a metal moments that are too large, or that the real one lacks, and can choose the wrong order."], "caution": "The crystal's structure or ground state is in some doubt; see the notes after the results.", "structure": {"cell": {"a": 5.727}, "sites": [["Fe", "4a", 0, 0, 0], ["Co", "4c", 0.25, 0.25, 0.25], ["Ni", "4d", 0.75, 0.75, 0.75], ["Ga", "4b", 0.5, 0.5, 0.5]], "relaxed_in": "r²SCAN", "starting_structure": "a calculated one from the Alexandria database"}, "values": {"unscreened_plasma_energy_of_free_electrons_eV": 6.78, "lowest_plasmon_eV": 15.51, "interband_onset_eV": null, "reflectance_percent": {"450 nm": 59, "550 nm": 44, "633 nm": 53, "650 nm": 56}, "permittivity_at_633_nm": {"ε1": -1.2, "ε2": 17}, "dip_in_reflectance": {"wavelength_nm": 550, "reflectance_percent": 44}, "interband_ε2": {"0.5 eV": 11, "0.75 eV": 3.2, "1 eV": 2.9, "1.25 eV": 8.2, "1.5 eV": 12, "2 eV": 17, "3 eV": 11, "5 eV": 6.6}, "plasmonic_quality_−ε1/ε2_at_633_nm": 0.07, "colour_CIELAB": {"L*": 77, "a*": 4, "b*": -9, "C*": 10}, "sunlight_absorbed_by_an_opaque_piece_percent": 39, "daylight_through_a_10_nm_film_percent": 25, "absorption_of_a_small_sphere_in_water_um2_per_um3": {"400 to 700 nm": 15, "700 to 1350 nm": 7.3}, "mean_interband_ε2_from_800_to_2500_nm": 6.2}, "ground_state": {"method": "r²SCAN", "program": "dft", "energy_above_hull_meV_per_atom": 54, "magnetic_order": "ferromagnetic"}, "notes_on_the_results": {"notes": ["The mean ε₁ first rises through zero at 1.38 eV, but with an ε₂ of 13 that is too damped to count as a plasmon. The lowest zero that is sharp, or has little loss, is the plasmon at 15.51 eV.", "Up to 8 eV, the mean ε₂ of the transitions between bands has local peaks of 29 at 1.8 eV, 28 at 2.5 eV and 7.5 at 6.7 eV. It is already over 1 at 0.3 eV, the lowest energy that is looked at, so no onset is given. A clear window, in which it stays under 1 just above the plasmon, is looked for only where the plasmon lies under 5 eV.", "Between 0.5 and 5 eV, a small sphere of it in water absorbs with its most prominent peak at 1.24 eV, where its cross-section for each volume is 13 μm² per μm³ and ε is −5.0 + 10i. By 5 eV that cross-section has risen further, to 63. The sphere's plasmon needs ε₁ near −3.5 and a small ε₂.", "The remaining notes are on the crystal's structure and ground state.", "The crystal's relaxation moved far from the starting structure.", "The crystal's relaxation began in space group I-4m2 with 4 atoms in the primitive cell, and ended within 0.03 Å of the higher symmetry of space group F-43m."]}, "run_times": {"this_property": ["r²SCAN single point with independent-particle optics (4 atoms, 17×17×17 k-mesh, 67 bands, k·p interpolation between the k-points, spin-polarised): 96 s on 4 vCPUs (AMD EPYC)."]}}